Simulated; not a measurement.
{"formula": "Rb3ScU2Se6", "space_group": "C2/m", "property": "orbital make-up of the electronic states", "method": {"name": "r²SCAN+rVV10, with Löwdin's projections of the states", "program": "our DFT code", "known_error": "In our tests on 61 crystals, our DFT code and VASP agreed within 0.05 eV on a centre and 1 point on a share nine times in ten, but another choice of orbitals often changes a share by 10 to 60% of itself, and typically moves a centre by 0.1 eV, or by 0.3 for an early metal's d and 0.7 for a metal's p."}, "notes": ["Our DFT code projects the states on free atoms' orbitals, made orthogonal by Löwdin's method, and our own script averages over energy, so counts and shares are approximate.", "A shell's centre is the mean energy of the middle 80% of its filled states, over all its element's atoms, and its marks are the means around their 10% and 90% points. Its count includes its share of the bonds, so a formally empty shell has one too.", "Energies are from the valence-band top, and states are counted down to −12 eV, or −17 for Rb 4p, Sc 3d, U 6d and Se 4p. A shell may have gaps between its marks, so its centre is a mean and needn't be a level. Weight in a distant band can pull a mark far out, and the centre too.", "In reality the 5f states of U are much changed by spin–orbit coupling and by correlation, which are left out, so their figures are only a rough guide.", "The shares of the highest filled and the lowest empty state are means over any states that are degenerate with them. Those within 0.3 eV can differ, since a flatter band nearby can outweigh that state.", "The rest of the states lies in shells that aren't named, such as most elements' outer s, or in no orbital, as between the atoms. Most metals' empty p shells aren't projected on, so their neighbours' counts and shares take in part of that weight.", "The d shells of Sc and U are wide enough to take in part of the neighbours' states, so their weight in the filled states can be too high.", "These states are calculated without spin–orbit coupling, which would split Rb 4p and Se 4p.", "The remaining notes are on the crystal's structure and ground state.", "A partly filled 5f shell has several states in r²SCAN, and a calculation can end in one that is up to 0.1 eV per atom above the lowest, with another gap and another ranking of the magnetic orders.", "The ground state's moments on uranium are the spins alone, without the orbital moments that spin–orbit coupling brings. The real moments on uranium, and their order, may be quite different, or they may vanish.", "r²SCAN puts the filled 5f levels of uranium too high and the empty ones too low, so the real gap may be much wider than r²SCAN's.", "r²SCAN+rVV10 can choose the wrong magnetic order, or give one to a crystal that really has none."], "caution": "The crystal's structure or ground state is in some doubt; see the notes after the results.", "structure": {"cell": {"a": 7.309, "b": 12.651, "c": 8.27, "beta": 107.16}, "sites": [["Rb", "2a", 0, 0, 0], ["Rb", "4g", 0, 0.3297, 0], ["Sc", "2d", 0, 0.5, 0.5], ["U", "4h", 0, 0.1661, 0.5], ["Se", "4i", 0.2509, 0, 0.6986], ["Se", "8j", 0.2234, 0.3421, 0.6969]], "relaxed_in": "r²SCAN+rVV10", "starting_structure": "a calculated one from the Alexandria database"}, "values": {"filled_shells": {"Rb 4p": {"electrons_per_atom": 6.0, "centre_eV": -12.41, "lower_mark_eV": -12.9, "upper_mark_eV": -12.2}, "Sc 3d": {"electrons_per_atom": 1.6, "centre_eV": null, "lower_mark_eV": null, "upper_mark_eV": -1.4}, "U 6d": {"electrons_per_atom": 2.0, "centre_eV": null, "lower_mark_eV": null, "upper_mark_eV": -2.6}, "U 5f": {"electrons_per_atom": 3.1, "centre_eV": -0.4, "lower_mark_eV": -2.3, "upper_mark_eV": -0.1}, "Se 4p": {"electrons_per_atom": 4.8, "centre_eV": -3.41, "lower_mark_eV": -4.6, "upper_mark_eV": -2.5}}, "shares_within_0.3_eV_of_the_valence_band_top_percent": {"U 5f": 87, "Se 4p": 5, "Sc 3d": 4, "U 6d": 3, "the rest": 2}, "shares_within_0.3_eV_of_the_conduction_band_bottom_percent": {"U 6d": 38, "Sc 3d": 29, "U 5f": 11, "Se 4p": 8, "the rest": 14}, "shares_of_the_highest_filled_state_percent": {"U 5f": 88, "Se 4p": 10, "U 6d": 1, "the rest": 1}, "shares_of_the_lowest_empty_state_percent": {"U 6d": 46, "Sc 3d": 29, "Se 4p": 6, "U 5f": 2, "the rest": 17}, "other_spins_edge_below_the_valence_band_top_eV": 2.11, "other_spins_edge_above_the_conduction_band_bottom_eV": 0.3, "top_and_bottom_have_opposite_spins": false}, "ground_state": {"method": "r²SCAN+rVV10", "program": "our DFT code", "energy_above_hull_meV_per_atom": 11, "magnetic_order": "ferromagnetic", "kind_of_order_is_decided_in_this_method": false}, "notes_on_the_results": {"notes": ["Part of Sc 3d lies far down, among the s bands, which pull its lower mark down to −8.2 eV, and can pull its centre too, which comes out at −3.50 eV, so neither is given as a value.", "Part of U 6d lies far down, among the s bands, which pull its lower mark down to −13.5 eV, and can pull its centre too, which comes out at −4.89 eV, so neither is given as a value.", "The highest energy at which Rb 4p holds most of the states is −11.95 eV, and the next band begins 6.75 eV above that.", "The remaining notes are on the crystal's structure and ground state.", "The magnetic order is undecided, since an order that lay near or below parallel spins in rougher runs has no final run on this structure."]}, "run_times": {"this_property": ["Our DFT code, r²SCAN+rVV10 single point with density of states, with its SCF unconverged (24 atoms, 48 k-points, 280-point k-mesh for the density of states, spin-polarised): 14 min on 16 vCPUs (Intel Xeon).", "Our DFT code, r²SCAN+rVV10 single point with density of states (24 atoms, 48 k-points, 280-point k-mesh for the density of states, spin-polarised): 39 min on 32 vCPUs (Intel Xeon).", "Together these used 25 vCPU-hours."]}}